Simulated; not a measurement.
{"formula": "FeTa4S8", "space_group": "P6_3/mmc", "property": "magnetic ground state among collinear orders", "method": {"name": "r²SCAN", "program": "dft", "known_error": "On metals of V to Ni other than oxides and halides in our tests, it told rightly whether a magnet has a net moment or is an antiferromagnet in 82 of 96, made strong magnets' net moments 14% too large on average, and gave moments to 13 of 22 that have no magnetic order. Its competing phases and elements may have used one too. Put on one zero, their energies agreed within 0.13 meV per atom in nine of ten, but about one magnetic run in fifty ended in another state."}, "notes": ["The moments are spins alone, and a site's is that within a sphere whose radius is about 0.4 of its atom's shortest bond.", "A label such as Ta2 counts that element's sites, in the structure's order.", "The values with spin–orbit coupling rest on a further run, with no atom moved and the spins started along c. All the others leave it out.", "The polarisation is averaged over about 0.1 eV.", "Moments that are too large can reverse the polarisation's sign, as they do in iron.", "In our tests r²SCAN made most magnetic metals' net moments too large, a few by over half. A weak moment can be several times too large, and even a large one may not be real.", "Without a U, r²SCAN can turn an insulating sulfide or selenide with moments into a metal, as r²SCAN did GaV₄S₈ in our tests, though most such metals had no gap in HSE06 either."], "caution": "Some of these results are doubtful; see the notes after them.", "values": {"magnetic_order": "ferromagnetic", "kind_of_order_is_decided_in_this_method": true, "net_moment_μB_per_formula_unit": 3.33, "magnetisation_T": 0.16, "site_moments_μB": {"Fe": 3.22, "Ta2": -0.03, "S2": 0.04}, "spin_polarisation_at_fermi_level_percent": 7, "with_spin_orbit": {"sizes_of_spin_moments_μB": {"Fe": 3.2}, "net_spin_moment_μB_per_formula_unit": 3.24}, "without_it_on_the_same_k_points": {"sizes_of_spin_moments_μB": {"Fe": 3.22}, "net_spin_moment_μB_per_formula_unit": 3.31}, "list_of_orders_from_another_structure_or_filling": [{"order": "parallel spins", "energy_meV_per_magnetic_atom": 0}, {"order": "spins opposed in all of the Fe–Fe pairs at 6.15 Å and none at 6.66 Å", "energy_meV_per_magnetic_atom": 17.2}, {"order": "spins opposed in half of the Fe–Fe pairs at 6.15 Å and none at 6.66 Å", "energy_meV_per_magnetic_atom": 18.0}, {"order": "spins opposed in none of the Fe–Fe pairs at 6.15 Å and 2/3 at 6.66 Å", "energy_meV_per_magnetic_atom": 34}]}, "structure": {"cell": {"a": 6.66, "c": 12.291}, "sites": [["Fe", "2a", 0, 0, 0], ["Ta", "2b", 0, 0, 0.25], ["Ta", "6h", 0.4936, 0.9872, 0.25], ["S", "4f", "1/3", "2/3", 0.1201], ["S", "12k", 0.1675, 0.335, 0.6239]], "relaxed_in": "r²SCAN", "starting_structure": "a calculated one from the Materials Project"}, "ground_state": {"method": "r²SCAN", "program": "dft", "energy_above_hull_meV_per_atom": 0}, "notes_on_the_results": {"notes": ["By their coarse meshes of k-points, the list's energies can be several meV off.", "The runs in the list of orders had another structure, spin state or filling of the orbitals than the ground state, so their energies don't measure the coupling of its spins.", "This is the lowest state found from 16 collinear starts. The list's distances and energies, per Fe, are from rougher runs with fewer k-points, on one structure close to the final one. With the two compared states relaxed and with the full k-points, the best other state lies 16.4 meV per Fe higher. The list leaves out further states, from +44 up.", "Parallel spins gain 89 meV per Fe on leaving the crystal's symmetry, under which the electrons share a degenerate level's orbitals equally. That comes from filling some of those orbitals rather than others, together with the distortion, and mostly from the filling if the atoms hardly move.", "A distortion to a lower symmetry shifts atoms by up to 0.03 Å, which is averaged out in the structure that is given. Before that averaging, Fe has 6 S (2 at 2.45 and 4 at 2.47 Å)."]}}